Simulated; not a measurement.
{"formula": "La2AcGaN4", "space_group": "Cmcm", "property": "spin–orbit splittings at the band edges", "method": {"name": "r²SCAN with spin–orbit coupling", "program": "dft", "known_error": "In our tests on 11 semiconductors with no atom heavier than tellurium, r²SCAN's split-off energies were typically 5% under the measured ones (in Carrier and Wei, arXiv:cond-mat/0403409), while its gaps are usually too narrow, and its spin splittings have had only one test against measurement (Sakano et al., arXiv:1205.3005)."}, "notes": ["The bands, and so the gap, were made self-consistent with spin–orbit coupling, with no atom moved.", "The crystal has an inversion, which with time reversal keeps every level twofold, so no band's spins are split.", "Coordinates of k are in the reciprocal axes of the conventional cell."], "structure": {"cell": {"a": 3.635, "b": 12.2, "c": 12.452}, "sites": [["La", "8f", 0, 0.369, 0.0455], ["Ga", "4c", 0, 0.8278, 0.25], ["Ac", "4c", 0, 0.1014, 0.25], ["N", "4a", 0, 0, 0], ["N", "4c", 0, 0.4269, 0.25], ["N", "8f", 0, 0.2702, 0.629]], "relaxed_in": "r²SCAN", "starting_structure": "a calculated one from the Alexandria database"}, "values": {"r²SCAN_gap_without_the_coupling_eV": 0.66, "r²SCAN_gap_with_the_coupling_eV": 0.56, "valence_top_at": "zone-boundary point k = (0.5, 0.5, 0)", "conduction_bottom_at": "zone-boundary point k = (0, 1, 0)", "valence_spin_splitting_meV": 0, "valence_spin_splitting_coefficient_α_eV_Å": 0, "conduction_spin_splitting_meV": 0, "conduction_spin_splitting_coefficient_α_eV_Å": 0}, "ground_state": {"method": "r²SCAN", "program": "dft", "energy_above_hull_meV_per_atom": 58, "magnetic_order": "none"}, "notes_on_the_results": {"notes": ["Without the coupling, neither edge is a threefold level that lies clear of the other bands, so no split-off energy is given.", "The remaining notes are on the crystal's structure and ground state.", "At its size, the gap in r²SCAN is typically 20 to 40% too narrow, by our tests, and can be under half the real one."]}, "run_times": {"this_property": ["r²SCAN+SOC single point with band energies (16 atoms, 80 k-points, with a search for the band edges over many further k-points): 8.4 min on 16 vCPUs (Intel Xeon)."]}}